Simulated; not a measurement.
{"film": "amorphous In–Sn–Zn oxide (In:Sn:Zn = 4:1:1)", "defect": "a proton", "series": "Protons in whole cells of amorphous oxides, from film to film", "method": "Plane-wave PAW DFT in our DFT code, at the one k-point (¼, ¼, ¼) and at the film's own fixed lattice. r²SCAN found the structures, with the middle of a smooth cutoff at 330 eV in the searches and then at 540 eV. HSE06, DD-PBE0 and HISS are single points at those structures, at 510 eV. DD-PBE0 has 1/ε∞ = 0.248 of exact exchange, by the film's calculated ε∞, and HISS is a double range-separated hybrid. An even number of electrons was relaxed without spin, and then tested for a lower magnetic state in r²SCAN, but not in the hybrids. \"HSE06, relaxed\" has each structure converged again in HSE06. The search alone was at the k-point (½, ½, ½). A site is named by the metals about its O in the perfect film. The proton was relaxed from three starts on every O, and from more on the lower ones, with no anneal of the film. The hydride was relaxed in holes throughout the cell, and again about the lowest. A minimum or a hop wasn't kept if its atoms that move over 0.5 Å are 20 or more, and form a chain across the cell, and so join their own images. A glass can relax for good when it's disturbed. So at low or limiting minima the defect was undone and the film relaxed, and any gain of over 0.05 eV was added back there, and at each minimum that is nearer to that film than to the first. That test can miss a gain, so a low site may still owe some of its depth to one. It can also find a gain that a form hadn't taken, which puts that form too high. At −1, H was also searched throughout the cell as a hydroxyl beside two electrons that metals trap, mostly by drawing two metals together as the O between them made way, or by making room for a lone pair on any Sn, Sb or Ge. That search was at (¼, ¼, ¼), and passed over any form whose undoing left the glass itself lower. Each such form has its own correction for images. It had no hops, so how fast it arises is unknown. Hops between those minima were then tried in rounds, the likeliest to carry the flow first, by nudged elastic bands or from guessed saddles, and each saddle was converged and relaxed down both sides. It gets the lesser of their gains, and lies no lower than either. A converged elastic band also joins its own ends, at its top, and a low one that failed to was run longer, with twice the images. A band can step over a narrow saddle or a gain, or pass through a minimum or a hop that spans the cell, and so may join its ends too low. The search paired only minima whose O lie within 3.5 Å in the perfect film, and tried at most two hops between two O. But the film can shift two O together, so a last stage also allowed pairs whose O lie further apart, and any hop that was guessed to be low. It tried those that were likely to lower the way across, in up to six rounds. The long-range barrier is the top of the lowest way that was found from a site to its own periodic image, over the cell's lowest site, without the zero-point energy. The diffusivity D is that of one defect in equilibrium on the whole periodic network, as the mean of three axes. The search aims at the lowest way in any direction, so D is often that of one channel, which repeats from cell to cell. Rates are from harmonic transition-state theory with quantum modes and no thermal expansion, times Skodje and Truhlar's tunnelling factor for a parabolic barrier. A prefactor is one saddle's rate divided by exp(−barrier/kT), so it includes the zero-point energy, which the barrier leaves out. Every method's rate has r²SCAN's prefactor, in which any other mode within 15 cm⁻¹ of zero counts as 15. The modes are the whole cell's, at the search's settings. A site's share of the time includes its vibrations' free energy, and a rate from the lowest site counts only for that site's share. Only the sites and saddles that matter most were converged at 540 eV, and have their own hybrids and modes. The rest keep the search's energies, moved as those moved on average, though a hybrid can reorder them by a few tenths of an eV. A step's free energy is never taken as lower than that of either end. Where unconverged minima more than halved D in that way, the weightiest were converged too. A missed hop would make D too low, and a missed deeper site too high. A real film also has rarer and deeper sites than one cell, and other defects that trap, so fewer defects should move more slowly there. A formation energy has the Fermi level at the same method's conduction edge, with the atoms at rest, counts O from ½O₂ and H from ½H₂, and has Kumagai and Oba's correction for a charge's images, as the mean over the cell's converged structures at that charge. The level is the Fermi level at which the lowest forms that were found at the two charges tie, wherever they lie in the cell. It's counted from that edge, so one in the gap is negative. D at the edge is for the Fermi level at the conduction edge, if the proton freely becomes the cell's lowest hydride or, where that was searched, its lowest hydroxyl beside two trapped electrons, which are assumed not to move. It counts H's own three modes in each. A hydride can in fact hop, which may raise it by several decades where the (+1/−1) level is in the gap, while a lower form at −1 would lower it. A metal counts as bonded to O and to H within 2.65 and 2.45 Å for In, 2.6 and 2.35 Å for Sn and 2.5 and 2.25 Å for Zn. A bond to O is broken or made if it passes that by 0.15 Å on both sides.", "film's_making": "The film is modelled by 6 cubic and periodic cells of 150 atoms, with no surface and no hydrogen of their own. They're fully oxidised (In at +3, Sn at +4, Zn at +2), so no cation dopes them, and they have no carriers. A learned potential cooled each from a melt, at 30 K/ps from 1,900 to 700 K, at no pressure. Its cations began mixed at random, and cells so small can't show whether they would separate. r²SCAN relaxed the cells to zero pressure, though a cube keeps a shear stress, mostly of 1 to 2 GPa, and aged them: it put a vacancy (neutral, and +2) or a proton at each O, or a hydride beside each metal atom, relaxed, undid that and relaxed again, and kept forms that were over 0.04 eV lower with no O–O or metal–metal bond. A wider search can still find lower ones. A sputtered or ALD film isn't made so, and its structure may differ.", "known_errors": "The following tests are of the same methods in amorphous In–Ga–Zn oxides, and not in this film. In six cells of different compositions, r²SCAN's search went on with more starts at every O and about 70% more hops, but within its limits on which minima it pairs. That moved the barrier by at most 0.04 eV (3%), and D at 300 °C by at most 0.4 of a decade. An anneal by a learned potential, of 32 ps at up to 900 K, then led to a deeper site in two, by 0.12 and 0.18 eV (9 and 15% of the barrier, and about a decade in D), or in all six, by up to 0.5, if changes that span the cell count. In 14 cells the lowest site and the two weightiest saddles were converged again in a cell eight times as large, in r²SCAN at the lower cutoff and with no new search. The heights of 27 saddles moved by 0.12 eV (root mean square; 9% of the mean barrier), and by up to 0.3, while 1 didn't converge. None of those cells was of lowered density. Some of a site's depth in a hybrid may be a gain of the film's that r²SCAN lacks. The remaining tests were of single hops in such films. At the full cutoff and with opposite finite differences, 12 hops' r²SCAN prefactors moved by 0.08 of a decade (root mean square; 20%), but the harmonic approximation itself wasn't tested. At the same structures, 31 r²SCAN barriers differed in VASP by 0.05 eV (root mean square; 6%). Against the RPA at the same structures, 36 barriers of defects with H were on average 12% lower in r²SCAN, and 7 to 8% in HSE06 and DD-PBE0, while HISS's scattered by 12%. For 24 of bare vacancies, the root mean square difference was 5% in HSE06 and DD-PBE0, 10% in r²SCAN and 14% in HISS.", "lab_check": "Nothing that this method gives for defects in this film has been checked against measurements. Against six measured amorphous oxides with Sn or Mg, HSE06's gaps were on average 31% too narrow, and HISS's and DD-PBE0's 12 and 15% off (root mean squares). What follows is of the same method in oxides of In, Ga and Zn alone. For H⁺ in crystalline In₂O₃, HSE06's diffusivity at 450 °C was 6 times the measured one, within our bar of 30 times, but its activation energy was 44% (0.21 eV) too high, which misses our bar of 25%. In amorphous InGaZnO₄, HSE06's diffusivity (a geometric mean of eight cells) was off from four measured ones by a factor of 12 (from the logarithms' root mean square), within the bar of 30, being about 12 times too low at 100 °C and 19 times too high at 400. Its activation energy was 54% (0.44 eV) over the slope through those four, which misses the bar of 25%, and the other methods' were 46 to 68% over. The search was widened after the first comparison, in which HSE06 had a factor of 14 and 61%. The four are from one study, by way of a later paper's figure, of films rich in H whose ratio we took to be 1:1:1, and don't lie on one line: deuterium's slope up to 200 °C is 0.89 eV, and H's from 300 °C is 1.29. In crystalline ZnO, where we set no bar as measured slopes disagree, HSE06's diffusivity at 300 °C was about 85 times two measured ones, which traps may lower. Models of films' anneals and transistors' drift that were built on like calculations have missed their tests against measurements.", "cell": {"name": "cell 1", "atoms": "In40 Sn10 Zn10 O90", "side_Å": 12.52, "film's_density_g/cm³": 6.72, "defects_per_cm³": "5e+20"}, "search": "408 relaxations and 360 tried hops gave 282 minima and 295 saddles that were kept. Of those, 7 sites and 6 tops were converged at 540 eV and kept, which in r²SCAN at 300 °C have 89% of the defect's time and 87% of the resistance. The main ones are given.", "lowest_sites": [{"site": "O 62 (In2Sn)", "hydrogen": [{"nearest_O_Å": 1.017, "next_O_Å": 1.53, "between_those_O_Å": 2.55, "nearest_O's_metals": "Sn at 2.04 Å (6 O), In at 2.12 Å (5 O)", "Bader_charge_e": 0.64}], "film's_change": {"furthest_move": "O by 1.23 Å", "move_over_0.5_Å": "2 O", "bonds_broken": "2 In–O"}, "over_the_lowest_eV": {"r²SCAN": 0.0, "HSE06": 0.0, "DD-PBE0": 0.0, "HISS": 0.0, "HSE06, relaxed": 0.0}, "share_of_the_defect's_time_in_r²SCAN": {"100 °C": "74%", "400 °C": "29%"}}, {"site": "O 121 (In2Zn2)", "hydrogen": [{"nearest_O_Å": 0.973, "next_O_Å": 1.97, "between_those_O_Å": 2.68, "nearest_O's_metals": "Zn at 2.14 Å (4 O), In at 2.23 Å (7 O), In at 2.27 Å (6 O)", "Bader_charge_e": 0.58}], "film's_change": {"furthest_move": "O by 1.19 Å", "move_over_0.5_Å": "4 O and 2 Zn", "bonds_broken": "1 In–O and 2 Zn–O", "bonds_made": "2 In–O and 2 Zn–O"}, "over_the_lowest_eV": {"r²SCAN": 0.04, "HSE06": 0.03, "DD-PBE0": 0.03, "HISS": 0.0, "HSE06, relaxed": 0.05}, "share_of_the_defect's_time_in_r²SCAN": {"100 °C": "12%", "400 °C": "15%"}}], "lowest_way_across_in_r²SCAN": {"steps": 11, "sites": "O 67 (InSnZn), O 122 (InZn2), O 61 (In3), O 66 (In4), O 134 (In3Zn), O 92 (In2Zn2), O 67 (InSnZn)"}, "limiting_steps": [{"step": "the proton moves to another O", "top": "a saddle", "sites": ["In2Zn2", "InSnZn"], "H_moves_Å": 1.45, "film's_change": {"furthest_move": "Zn by 0.83 Å", "move_over_0.5_Å": "2 Zn", "bonds_broken": "1 Sn–O and 3 Zn–O", "bonds_made": "3 Zn–O"}, "hydrogen": [{"nearest_O_Å": 1.185, "next_O_Å": 1.26, "between_those_O_Å": 2.42, "nearest_O's_metals": "Zn at 2.06 Å (4 O), In at 2.15 Å (6 O), In at 2.40 Å (6 O), Zn at 2.42 Å (5 O)", "Bader_charge_e": 0.6}], "atoms_within_3.5_Å_of_the_moving_H_xyz": "H 0.00 0.00 0.00; O -0.52 -0.04 -1.06; O 0.81 -0.06 0.96; Zn 0.02 -2.02 -1.02; In 1.20 1.08 -1.69; O 0.46 2.36 -0.19; Zn -1.73 1.72 0.08; In 0.12 -1.80 1.90; Sn 1.06 1.75 1.80; O -1.25 -2.42 0.43; O -1.08 1.84 2.03; O -2.86 0.21 0.75; O 1.26 -3.04 0.39; O 3.05 0.12 -1.32", "imaginary_wavenumber_cm⁻¹": 786, "over_the_lowest_site_eV": {"r²SCAN": 1.19, "HSE06": 1.28, "DD-PBE0": 1.28, "HISS": 1.44, "HSE06, relaxed": 1.27}, "prefactor_from_r²SCAN's_lowest_site_THz": {"100 °C": 7600.0, "200 °C": 3700.0, "300 °C": 2400.0, "400 °C": 1800.0}, "share_of_the_network's_resistance_in_r²SCAN": {"100 °C": "40%", "400 °C": "28%"}, "sets_the_barrier_in": ["r²SCAN", "HSE06", "DD-PBE0", "HSE06, relaxed"]}, {"step": "the proton turns on its O", "top": "a saddle", "sites": ["InSnZn"], "H_moves_Å": 1.98, "film's_change": {"furthest_move": "Zn by 0.32 Å"}, "hydrogen": [{"nearest_O_Å": 0.97, "next_O_Å": 2.04, "between_those_O_Å": 2.94, "nearest_O's_metals": "Sn at 2.07 Å (6 O), In at 2.16 Å (5 O)", "Bader_charge_e": 0.56}], "atoms_within_3.5_Å_of_the_moving_H_xyz": "H 0.00 0.00 0.00; O 0.30 -0.01 0.92; O -1.41 0.16 -1.47; Zn -0.92 -1.80 -1.35; In 0.32 1.26 -2.07; In -0.86 -1.68 1.65; Sn 0.30 1.96 1.55; O -0.29 2.47 -0.46; O 2.15 0.27 -1.60; O 0.36 -2.84 0.09; Zn -2.38 1.59 -0.29; O -2.14 -2.24 0.13; Zn 3.11 0.14 0.14; O -1.83 1.92 1.70; O 2.32 1.97 1.01", "imaginary_wavenumber_cm⁻¹": 302, "over_the_lowest_site_eV": {"r²SCAN": 1.01, "HSE06": 1.05, "DD-PBE0": 1.05, "HISS": 1.13, "HSE06, relaxed": 1.04}, "prefactor_from_r²SCAN's_lowest_site_THz": {"100 °C": 110.0, "200 °C": 130.0, "300 °C": 150.0, "400 °C": 160.0}, "share_of_the_network's_resistance_in_r²SCAN": {"100 °C": "32%", "400 °C": "28%"}}, {"step": "the proton moves to another O", "top": "a saddle", "sites": ["In2Sn", "In3"], "H_moves_Å": 2.27, "film's_change": {"furthest_move": "Sn by 0.40 Å", "bonds_broken": "1 Sn–O"}, "hydrogen": [{"nearest_O_Å": 1.234, "next_O_Å": 1.25, "between_those_O_Å": 2.39, "nearest_O's_metals": "In at 2.12 Å (6 O), In at 2.18 Å (5 O), In at 2.28 Å (5 O)", "Bader_charge_e": 0.6}], "atoms_within_3.5_Å_of_the_moving_H_xyz": "H 0.00 0.00 0.00; O 0.76 -0.26 0.94; O -0.66 -0.41 -0.97; In -0.35 -2.12 0.20; Sn 0.51 -0.12 -2.61; In 2.66 0.40 0.25; O 0.34 1.83 -2.21; O 2.32 -0.23 -1.76; O -2.29 -1.59 0.90; O 1.58 2.50 0.16; In 1.09 0.11 3.06; In -0.22 3.23 -0.61; In -3.28 -0.61 -0.62; O -2.99 1.40 -0.94; O -0.97 0.34 3.29", "imaginary_wavenumber_cm⁻¹": 1186, "over_the_lowest_site_eV": {"r²SCAN": 1.15, "HSE06": 1.29, "DD-PBE0": 1.3, "HISS": 1.52, "HSE06, relaxed": 1.29}, "prefactor_from_r²SCAN's_lowest_site_THz": {"100 °C": 3900.0, "200 °C": 1300.0, "300 °C": 710.0, "400 °C": 490.0}, "share_of_the_network's_resistance_in_r²SCAN": {"100 °C": "26%", "400 °C": "19%"}}, {"step": "the proton moves to another O", "top": "a saddle", "sites": ["InSnZn", "In4"], "H_moves_Å": 1.88, "film's_change": {"furthest_move": "Zn by 1.30 Å", "move_over_0.5_Å": "2 Zn and 3 O", "bonds_broken": "2 In–O and 4 Zn–O", "bonds_made": "2 In–O and 2 Zn–O"}, "hydrogen": [{"nearest_O_Å": 1.151, "next_O_Å": 1.27, "between_those_O_Å": 2.4, "nearest_O's_metals": "In at 2.05 Å (4 O), In at 2.21 Å (6 O), In at 2.54 Å (6 O)", "Bader_charge_e": 0.6}], "atoms_within_3.5_Å_of_the_moving_H_xyz": "H 0.00 0.00 0.00; O -0.71 -0.22 0.88; O 0.49 0.24 -1.15; In -1.53 -1.61 -0.39; Sn 0.47 2.21 -0.67; O 1.02 1.92 1.28; In 0.56 0.27 2.61; O -1.68 2.23 -0.51; Zn 2.34 0.04 -1.88; In -2.96 0.88 0.46; O 1.90 -1.34 2.13; O -0.71 -3.36 0.32; O 2.51 2.12 -1.17; In 1.02 -3.05 1.36", "imaginary_wavenumber_cm⁻¹": 529, "over_the_lowest_site_eV": {"r²SCAN": 1.45, "HSE06": 1.37, "DD-PBE0": 1.38, "HISS": 1.4, "HSE06, relaxed": 1.37}, "prefactor_from_r²SCAN's_lowest_site_THz": {"100 °C": 2400.0, "200 °C": 1500.0, "300 °C": 1100.0, "400 °C": 890.0}, "share_of_the_network's_resistance_in_r²SCAN": {"100 °C": "0%", "400 °C": "1%"}, "sets_the_barrier_in": ["HISS"]}], "long-range_barrier_eV": {"r²SCAN": 1.19, "HSE06": 1.28, "DD-PBE0": 1.28, "HISS": 1.4, "HSE06, relaxed": 1.26}, "its_range_across_methods": {"eV": 0.21, "percent_of_their_mean": 16}, "that_barrier_plus_the_lowest_site's_formation_energy_eV": {"r²SCAN": -0.36, "HSE06": -0.15, "DD-PBE0": 0.14, "HISS": 0.31, "HSE06, relaxed": -0.13}, "level_(+1/−1)_between_the_lowest_forms,_with_H⁻_alone_at_−1,_from_the_conduction_edge_eV": {"r²SCAN": 1.33, "HSE06": 1.2, "DD-PBE0": 0.9, "HISS": 0.81, "HSE06, relaxed": 1.17}, "that_level_with_the_lower_of_H⁻_and_a_hydroxyl_beside_two_trapped_electrons_eV": {"r²SCAN": 0.99, "HSE06": 0.84, "DD-PBE0": 0.55, "HISS": 0.54, "HSE06, relaxed": 0.8}, "methods_agree_on_that_one's_sign": true, "note_on_it": "In r²SCAN it rests on a shallow trap, whose electrons the band may take in a larger cell.", "diffusivity": {"100 °C": {"log10_of_D_in_cm²/s": {"r²SCAN": -14.9, "HSE06": -16.1, "DD-PBE0": -16.1, "HISS": -18.0, "HSE06, relaxed": -16.0}, "range_in_decades": 3.0, "log10_of_D_at_the_edge": "the same", "proton's_over_deuteron's_in_r²SCAN": 3.0}, "200 °C": {"log10_of_D_in_cm²/s": {"r²SCAN": -12.1, "HSE06": -12.9, "DD-PBE0": -13.0, "HISS": -14.3, "HSE06, relaxed": -12.8}, "range_in_decades": 2.2, "log10_of_D_at_the_edge": "the same", "proton's_over_deuteron's_in_r²SCAN": 2.1}, "300 °C": {"log10_of_D_in_cm²/s": {"r²SCAN": -10.3, "HSE06": -10.9, "DD-PBE0": -10.9, "HISS": -12.0, "HSE06, relaxed": -10.8}, "range_in_decades": 1.7, "log10_of_D_at_the_edge": "the same", "proton's_over_deuteron's_in_r²SCAN": 1.7}, "400 °C": {"log10_of_D_in_cm²/s": {"r²SCAN": -9.1, "HSE06": -9.5, "DD-PBE0": -9.5, "HISS": -10.4, "HSE06, relaxed": -9.3}, "range_in_decades": 1.3, "log10_of_D_at_the_edge": "the same", "proton's_over_deuteron's_in_r²SCAN": 1.5}}, "Arrhenius_fit_of_D": {"activation_energy_eV": {"r²SCAN": 0.98, "HSE06": 1.1, "DD-PBE0": 1.11, "HISS": 1.26, "HSE06, relaxed": 1.1}, "log10_of_D0_in_cm²/s": {"r²SCAN": -1.7, "HSE06": -1.2, "DD-PBE0": -1.2, "HISS": -0.9, "HSE06, relaxed": -1.1}}, "notes": ["The defect was undone at 34 minima of charge +1, and the film gained under 0.05 eV at each."], "run_times": ["rough r²SCAN relaxations of a search, in our DFT code, 40 runs (150 atoms): 31 to 348 s each on 4 vCPUs (AMD EPYC, Intel Xeon).", "rough r²SCAN searches for saddles, from guesses or nudged elastic bands, with their descents, in our DFT code, 359 runs (151 atoms): 97 to 4,463 s each on 4 vCPUs (AMD EPYC, Intel Xeon).", "rough r²SCAN nudged elastic bands with twice the images, and their saddles and descents, in our DFT code (151 atoms): 227 s on 8 vCPUs (AMD EPYC).", "r²SCAN relaxation and single point, in our DFT code, 7 runs (151 atoms): 163 to 571 s each on 8 vCPUs (AMD EPYC, Intel Xeon).", "single points in HSE06, DD-PBE0, HISS, with the search for lower states, in our DFT code, 13 runs (151 atoms): 36 to 58 s each on one H100.", "HSE06 relaxation and single point, in our DFT code (151 atoms): 937 s on 16 vCPUs (Intel Xeon).", "the whole cell's rough r²SCAN force constants, by finite differences, in our DFT code, 13 runs (151 atoms): 117 to 195 s each on one H100.", "HSE06 relaxation and single point, in our DFT code, 6 runs (151 atoms): 20 to 58 s each on one H100.", "r²SCAN saddle search and single point, in our DFT code, 6 runs (151 atoms): 197 to 312 s each on 8 vCPUs (AMD EPYC, Intel Xeon).", "HSE06 saddle search and single point, in our DFT code, 6 runs (151 atoms): 29 to 63 s each on one H100.", "the molecule H₂ in each method, in our DFT code (2 atoms): 56 s on one H200."]}